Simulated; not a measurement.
{"formula": "Ba2MgAg4Sn3", "space_group": "P-4m2", "property": "electric field gradients and quadrupole couplings", "method": {"name": "r²SCAN", "program": "dft", "known_error": "In our tests on 74 crystals, 83 quadrupole couplings of various elements lay typically 10% from the measured ones, and within 25% four times in five, though small ones can be far off."}, "notes": ["The gradients are for atoms at rest. Vzz is the tensor's principal value of largest size. A coupling is the size of eQVzz/h, for the isotope's tabulated quadrupole moment Q (Stone, IAEA, INDC(NDS)-0833, 2021). A site's number counts its element's sites in the structure's order.", "Spin–orbit coupling is left out, which can move the gradients at and beside Sn. In our tests it moved some heavy elements' by next to nothing, and Bi's in Bi₂Se₃ by over half."], "values": {"sites": {"Ba": {"Vzz_1e21_V_per_m2": 3.37, "asymmetry": 0.6, "isotope": "137Ba", "quadrupole_coupling_size_MHz": 19.2, "highest_NQR_line_MHz": 10.2}, "Mg": {"Vzz_1e21_V_per_m2": 1.26, "asymmetry": 0.0, "Vzz_axis": "along c", "isotope": "25Mg", "quadrupole_coupling_size_MHz": 6.07, "highest_NQR_line_MHz": 1.82}, "Ag1": {"Vzz_1e21_V_per_m2": -0.37, "asymmetry": 0.0}, "Ag2": {"Vzz_1e21_V_per_m2": null}, "Ag3": {"Vzz_1e21_V_per_m2": 9.69, "asymmetry": 0.22}, "Sn1": {"Vzz_1e21_V_per_m2": -4.01, "asymmetry": 0.0}, "Sn2": {"Vzz_1e21_V_per_m2": 5.86, "asymmetry": 0.67}}}, "structure": {"cell": {"a": 4.816, "c": 11.458}, "sites": [["Ba", "2g", 0, 0.5, 0.2601], ["Mg", "1a", 0, 0, 0], ["Ag", "1c", 0.5, 0.5, 0.5], ["Ag", "1d", 0, 0, 0.5], ["Ag", "2g", 0, 0.5, 0.8719], ["Sn", "1b", 0.5, 0.5, 0], ["Sn", "2g", 0, 0.5, 0.6288]], "relaxed_in": "r²SCAN", "starting_structure": "a calculated one from the Alexandria database"}, "ground_state": {"method": "r²SCAN", "program": "dft", "energy_above_hull_meV_per_atom": 51, "magnetic_order": "none"}, "notes_on_the_results": {"notes": ["In 10²¹ V/m², Vzz comes out as +0.15 (asymmetry 0.00) at Ag2. That isn't given as a value, since it changes much with the k-points.", "At Ba, Ag1, Ag3, Sn1 and Sn2, a coarser mesh of k-points may change the gradient by up to a quarter, or by 0.04 × 10²¹ V/m² where it is small."]}, "run_times": {"this_property": ["r²SCAN single point with electric field gradients, 2 runs (10 atoms): 27 s (726 k-points) and 29 s (1,440 k-points) on 16 vCPUs (AMD EPYC)."]}}